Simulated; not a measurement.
{"formula": "In2SnSbTe4", "space_group": "P2/m", "property": "plasma frequency and Fermi velocity", "method": {"name": "r²SCAN+rVV10", "program": "The DFT code and BoltzTraP2 26.3.1", "known_error": "In our tests on 28 metals, its plasma frequencies missed the measured ones by 13% in the median and were mostly too high, most of all in the magnets Fe and FeSn, at 1.7 and 2.6 times the measured."}, "notes": ["BoltzTraP2 interpolated the bands from 1743 irreducible k-points. The sums over the Fermi surface are at 300 K, without spin–orbit coupling. The plasma frequency is Drude's, unscreened. All electrons are taken to have one mean free path λ, which isn't calculated. Correlations that make electrons heavier are left out."], "structure": {"cell": {"a": 7.661, "b": 4.415, "c": 7.712, "beta": 109.12}, "sites": [["In", "1a", 0, 0, 0], ["In", "1e", 0.5, 0.5, 0], ["Sn", "1f", 0, 0.5, 0.5], ["Sb", "1g", 0.5, 0, 0.5], ["Te", "2m", 0.2514, 0, 0.75], ["Te", "2n", 0.254, 0.5, 0.2535]], "relaxed_in": "r²SCAN+rVV10", "starting_structure": "a calculated one from the Alexandria database"}, "values": {"plasma_frequency_eV": 3.87, "rms_fermi_velocity_1e5_m_per_s": 6.88, "resistivity_times_mean_free_path_1e-16_ohm_m2": 24.0, "lowest_plasma_frequency_eV": 3.8, "highest_plasma_frequency_eV": 3.96, "resistivity_times_mean_free_path_along_best_axis_1e-16_ohm_m2": 23.3, "resistivity_times_mean_free_path_along_worst_axis_1e-16_ohm_m2": 24.4}, "ground_state": {"method": "r²SCAN+rVV10", "program": "dft", "energy_above_hull_meV_per_atom": 69, "magnetic_order": "none"}, "notes_on_the_results": {"notes": ["The plasma frequency is 3.96 eV at 2° from a, 3.86 at 2° from the normal to the ab plane and 3.80 along b, with a root mean square of 3.87. On their own k-mesh, these sums have 0.37 states per eV and atom at the Fermi level.", "The resistivity times λ is 23.3 × 10⁻¹⁶ Ω m² at 9° from a, 24.3 at 9° from the normal to the ab plane and 24.4 along b, with a harmonic mean of 24.0."]}, "run_times": {"this_property": ["r²SCAN+rVV10 single point with band energies, 7 runs (8 atoms, 200 k-points): from 9 s (bands at 91 k-points) to 41 s (bands at 1,743 k-points) on 16 vCPUs (AMD EPYC), summing to 2.1 min.", "BoltzTraP2, band interpolation and Boltzmann transport, 4 runs (8 atoms, 3 bands): from 5 s (241 irreducible k-points) to 20 s (1,743 irreducible k-points) on 4 vCPUs (AMD EPYC), summing to 42 s.", "Together these used 37 vCPU-minutes."]}}